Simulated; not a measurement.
{"formula": "TlV(SO4)2", "space_group": "R-3", "property": "magnetic ordering temperature, exchange couplings and magnons", "method": {"name": "r²SCAN+U (U = 1 eV on V) fit to collinear orders' energies, with a classical Monte Carlo", "program": "The DFT code and UppASD 6.0.2", "known_error": "On oxides and fluorides with a U it was mostly too low, and came within a quarter of the measured ordering temperature for 7 of 9 in our first test but only 1 of 11 in a second, where it gave 0.1 to 2 times the measured one, and it was far too high for a ferromagnetic iodide."}, "notes": ["These values belong to the calculated collinear order, which may well not be the real one, and another order would have others.", "The couplings are from the energies of collinear orders, with the relaxed crystal held. 6 runs were made, in cells of up to 24 atoms. The k-meshes have 30 to 49 points.", "The model leaves out anisotropy, which can hold a collinear order against a small gain.", "The Curie–Weiss temperature is much rougher than an ordering temperature, and can have the wrong sign where couplings compete.", "A coupling's neighbours are the number of such pairs that an atom of its first site has, on average.", "With the same couplings, quantum spins S would have mean-field and Curie–Weiss temperatures (S + 1)/S times as large as these classical ones.", "With a U the couplings and magnons may still be too strong. Classical spins order too low, which can hide that in the temperature.", "The values leave out spin–orbit coupling.", "The remaining notes are on the crystal's structure and ground state.", "In our tests on oxides, the gap in r²SCAN with a U missed measured ones by 0.5 eV on average, and was about as often too wide as too narrow.", "r²SCAN+U can choose the wrong magnetic order, or give one to a crystal that really has none."], "caution": "Some of these results are doubtful; see the notes after them.", "values": {"curie_temperature_K": null, "mean_field_temperature_K": 4.2, "curie_weiss_temperature_K": 4.2, "model_keeps_the_order": false, "magnon_bandwidth_meV": null, "mean_spins_with_what_they_induce_μB": {"V": 2.0}, "chief_couplings": [{"pair": "V–V", "distance_Å": 4.84, "neighbours": 6, "J_meV": 0.18}, {"pair": "V–V", "distance_Å": 8.72, "neighbours": 6, "J_meV": 0.0}]}, "structure": {"cell": {"a": 4.839, "c": 24.773}, "sites": [["Tl", "3a", 0, 0, 0], ["V", "3b", 0, 0, 0.5], ["S", "6c", 0, 0, 0.2345], ["O", "6c", 0, 0, 0.2933], ["O", "18f", 0.0289, 0.3949, 0.881]], "relaxed_in": "r²SCAN+U (U = 1 eV on V)", "starting_structure": "a calculated one from the Alexandria database"}, "ground_state": {"method": "r²SCAN+U", "program": "dft", "energy_above_hull_meV_per_atom": 0, "magnetic_order": "ferromagnetic", "kind_of_order_is_decided_in_this_method": false}, "notes_on_the_results": {"notes": ["They are fitted to E = −Σ J e·e over pairs of unit vectors, so a positive J favours parallel spins. There are 2 couplings, out to 8.7 Å, which take in those of longer bonds. The fit has no separate term for one bond within that reach, at 8.38 Å, so its coupling is either missing or taken in by others. The fit misses the energies by 0.00 meV per spin, where those energies span 0.73 meV per spin.", "All of one atom's couplings add up to: V +1.08 meV.", "Cooled in UppASD, the model ends in another collinear order, under 0.01 meV per spin below this order. That gain is 0.9% of the cooled state's energy. In that state the V–V pairs at 8.72 Å that are parallel in this order have a mean cosine of −1.00.", "In a classical Monte Carlo (UppASD) the cooled state orders at 2.3 K, against 4.2 K in mean field. Since that state isn't the collinear order that was calculated, only the mean-field figure, which is nearly the same for both, is given as a value. In one direction its order has next to no stiffness, since its layers or chains are hardly coupled or since couplings cancel, and a lone layer or chain of such spins never quite orders. So the Monte Carlo's figure is only an estimate: the temperature at which the order spreads across the finite sample that was simulated, or across one of its layers. Whether and where the real crystal orders would depend on its anisotropy and on quantum fluctuations, which are left out.", "The remaining notes are on the crystal's structure and ground state.", "The magnetic order is undecided, since the lowest states are too close to rank with confidence."]}, "run_times": {"this_property": ["r²SCAN+U single point, 6 runs (24 atoms, spin-polarised): from 6 s (49 k-points) to 24 s (36 k-points) on 16 vCPUs (Intel Xeon), summing to 76 s.", "UppASD, classical Heisenberg Monte Carlo temperature scan with the model's ground state (1 spin and 6 couplings per cell, supercells of some thousands of spins): 45 s on 16 vCPUs (AMD EPYC).", "Together these used 32 vCPU-minutes."]}}